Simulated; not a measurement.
{"material": "amorphous SiO₂/largely crystalline HfO₂ with an oxide layer of Ce, at 3.6×10¹⁴ cations/cm²", "family": "thinner and thicker dipole layers between amorphous silica and largely crystalline hafnia", "design": {"dopant": "Ce", "codopant": null, "share": 50, "cations": 4}, "added_cations_1e14_per_cm2": {"Ce": 3.63}, "method": "Learned potentials made this structure. NEP89 quenched the two films, and PET-MAD relaxed them, and then, with every mass set to 25 u, melted the middle of the stack at 5000 K, held it at 3200 K for 4.5 ps, cooled it to 1400 K in 9 ps and then to 100 K, and relaxed it. r²SCAN at 500 eV (PAW, Γ point, dipole correction) then relaxed it for up to 12 steps, towards 0.12 eV/Å. Atoms tagged 0 stayed where the potentials put them, and those tagged 2 moved as one body. The undoped stacks' and crystalline oxides' values were calculated beforehand in the DFT code, with the same PAW files. A threshold shift is the vacuum step of a blank, which is the same stack with a layer of HfO₂, less this stack's. The blank's layer has as many cations as this one. What HSE06 adds to the blank is taken from a blank with eight. No cell was tested for whether bonds still join the silica to the hafnia.", "check_against_measurements": "At this dose the method failed its check. With La, Al and Y, mean shifts from the blank were 0.165 V off, where predicting no shift gives 0.166, though the three came out in the measured order. From the stack with no layer, which wasn't the check's zero, they were 0.05 V off. The measured values were interpolated or scaled from other doses, and the other elements and quantities are unchecked at this one. No measured shift was compared for Ce.", "limits": "There is no silicon channel, gate metal or fixed charge, and the layer was put at the interface by hand. The potentials have no explicit long-range electrostatics. PET-MAD's energies favour large dipoles more than r²SCAN's do, so it probably exaggerates differences between layers. The slab's free faces can set its gap. The melt's height is fixed by an assumed volume for each oxide, which the added thickness mostly repeats.", "note": "This is one small glass. Its step scatters from glass to glass by 0.6 to 1.2 V, depending on the layer, so only the mean of many is a prediction. A state's shares are as the DFT code divides it among the atoms, and another division would give other shares.", "zero_of_the_shifts": "The blank only adds HfO₂ to HfO₂, which should shift nothing, yet its vacuum step lies 0.21 ± 0.05 V from that of the stack with no layer, for an unknown cause. So the zero of these shifts is unsure by about that much, and those from the blank were mostly more negative than the measured ones.", "threshold_shift_of_all_cells_V": {"mean": -0.343, "standard_error": 0.061, "cells": 125, "mean_from_the_stack_with_no_layer": -0.133}, "r2SCAN": {"vacuum_step_hafnia_less_silica_eV": -1.376, "slab_gap_eV": 1.769, "highest_filled_state_shares": {"O": 0.93, "Si": 0.01, "Hf": 0.04, "Ce": 0.02}, "lowest_empty_state_shares": {"O": 0.03, "Si": 0.0, "Hf": 0.0, "Ce": 0.97}, "threshold_shift_V": 0.456, "largest_force_left_eV_per_angstrom": 0.055, "dopants": {"Ce": {"effective_coordination_number": 4.97, "oxygen_bond_angstrom": 2.2, "share_of_its_oxygens_on_Si": 0.65, "share_of_its_oxygens_on_Hf": 0.55}}, "Si_O_Si_bridges": 40, "oxygens_on_one_Si": 16, "O_O_bonds": 0}, "structure_from_the_learned_potentials": {"cell_angstrom": [10.5, 10.5, 28.0], "elements": "O Si O Si O O O O O O Si O Si O O O O Si O Si O O O Si O O Si O O O O Si Si Si O O Si O Si O O O O O O O Si Si Si O Si O Si Si O Si O O O O Si O Si Si O O O O O O Si O O Hf O O Hf Hf Hf Hf O Hf O O Hf O Hf Hf Hf Hf O Hf O O O Hf O O Hf Hf O O O O O O O O O O O Hf Hf O O O O O Hf O Hf Hf O Hf Hf O O O Hf O O O O O O O Hf O O O O O O O O Ce Ce O O O O O O Ce O Ce", "tags": "011100111010010010100100011001100000111000110001110100000111101111111011211212222112122221111221122112222122121211212221211211122221121111121211111111111111", "positions_angstrom": [[3.092, 1.121, 7.634], [10.132, 0.493, 15.358], [5.416, 6.117, 9.633], [6.282, 7.232, 10.448], [2.183, 6.984, 5.843], [3.866, 6.94, 7.884], [1.753, 2.282, 9.567], [0.395, 6.529, 10.632], [0.348, 9.421, 11.977], [9.058, 6.115, 8.552], [1.818, 9.681, 11.176], [5.565, 9.463, 7.476], [1.804, 0.98, 8.6], [2.034, 6.188, 12.637], [3.583, 2.873, 5.82], [0.832, 9.074, 6.482], [6.876, 4.866, 15.2], [8.568, 6.41, 7.042], [1.726, 10.235, 9.649], [7.041, 9.083, 8.038], [3.903, 4.361, 8.117], [0.416, 4.415, 9.1], [1.005, 6.893, 8.155], [4.42, 4.039, 6.603], [9.868, 6.897, 6.153], [7.459, 6.359, 11.186], [5.74, 8.351, 13.106], [9.535, 0.22, 5.474], [8.294, 2.97, 8.103], [8.522, 4.494, 12.886], [2.615, 0.143, 12.181], [8.001, 0.454, 6.006], [0.483, 0.132, 6.208], [3.167, 1.306, 6.029], [6.786, 10.088, 5.268], [8.024, 4.979, 6.419], [5.71, 5.37, 14.151], [7.46, 3.824, 10.512], [1.989, 6.688, 11.131], [7.524, 7.674, 7.284], [7.779, 2.079, 5.828], [0.487, 0.898, 7.655], [6.917, 8.538, 9.594], [9.709, 2.354, 10.231], [7.997, 10.326, 7.536], [5.934, 3.531, 6.81], [3.774, 6.914, 6.239], [8.175, 2.591, 9.711], [0.6, 3.224, 10.2], [9.709, 9.957, 14.17], [7.532, 3.424, 6.752], [5.99, 4.706, 12.68], [3.947, 5.738, 8.99], [5.308, 9.598, 5.879], [4.627, 8.132, 5.528], [0.841, 7.464, 6.631], [4.285, 0.281, 5.462], [7.486, 1.202, 10.193], [5.33, 7.866, 11.597], [9.782, 4.436, 15.239], [0.25, 8.786, 13.55], [4.343, 5.45, 5.775], [0.07, 5.982, 9.126], [7.374, 4.829, 11.785], [1.567, 8.952, 14.505], [4.376, 4.764, 14.842], [0.814, 3.784, 11.685], [2.85, 5.735, 10.138], [7.897, 9.968, 17.104], [1.712, 0.873, 5.397], [3.247, 3.627, 15.128], [1.088, 1.211, 15.203], [3.786, 3.145, 20.725], [6.538, 8.392, 17.547], [6.44, 2.106, 15.378], [8.986, 8.391, 22.679], [9.234, 10.121, 18.618], [10.283, 3.14, 22.308], [2.372, 8.392, 21.207], [5.035, 3.14, 22.309], [6.507, 10.14, 20.917], [6.774, 1.221, 17.071], [2.748, 10.279, 16.94], [9.035, 6.64, 20.722], [4.075, 10.178, 18.515], [8.986, 1.393, 22.679], [10.283, 6.64, 22.307], [10.284, 10.139, 22.308], [7.62, 1.39, 21.204], [0.78, 4.924, 16.608], [2.685, 8.366, 18.904], [3.891, 3.194, 18.638], [3.056, 3.106, 16.744], [9.035, 10.139, 20.722], [3.737, 8.393, 22.683], [6.779, 5.132, 17.29], [8.246, 1.824, 13.148], [3.737, 4.897, 22.683], [2.371, 4.894, 21.208], [3.887, 6.564, 18.537], [5.138, 8.444, 18.962], [0.927, 4.891, 22.73], [3.737, 1.394, 22.682], [8.986, 4.892, 22.68], [1.258, 6.642, 20.919], [5.363, 6.744, 17.086], [9.037, 3.141, 20.721], [6.18, 8.39, 22.727], [8.986, 1.535, 15.725], [6.508, 3.14, 20.919], [0.363, 3.056, 17.23], [5.034, 10.14, 22.309], [1.385, 1.365, 17.374], [7.868, 8.416, 19.135], [6.179, 1.39, 22.73], [1.843, 4.415, 14.91], [1.257, 3.141, 20.92], [1.258, 10.142, 20.919], [7.621, 4.89, 21.204], [7.909, 1.386, 18.981], [2.37, 1.392, 21.208], [9.306, 6.707, 18.598], [2.484, 6.378, 17.04], [7.62, 8.391, 21.204], [8.105, 3.156, 14.778], [10.418, 8.435, 18.717], [5.185, 4.669, 18.427], [3.786, 10.142, 20.724], [5.034, 6.64, 22.308], [6.507, 6.64, 20.917], [3.786, 6.643, 20.723], [7.87, 4.968, 19.079], [5.174, 1.594, 18.37], [0.928, 8.391, 22.732], [2.659, 1.421, 19.016], [10.442, 1.281, 18.834], [9.288, 3.13, 18.607], [10.148, 7.316, 13.579], [2.732, 4.86, 19.133], [0.928, 1.39, 22.732], [7.886, 6.8, 17.164], [6.179, 4.889, 22.73], [5.433, 10.041, 16.961], [10.339, 4.972, 18.564], [0.003, 10.234, 16.813], [1.425, 8.28, 16.971], [0.209, 5.203, 13.219], [4.677, 9.327, 13.829], [2.465, 8.213, 10.99], [3.53, 2.292, 14.288], [10.436, 6.769, 16.727], [5.827, 6.986, 14.028], [7.117, 9.214, 12.884], [8.285, 0.237, 12.001], [7.853, 3.32, 17.136], [3.148, 0.203, 14.253]]}, "structure_after_r2SCAN": {"cell_angstrom": [10.5, 10.5, 28.0], "elements": "O Si O Si O O O O O O Si O Si O O O O Si O Si O O O Si O O Si O O O O Si Si Si O O Si O Si O O O O O O O Si Si Si O Si O Si Si O Si O O O O Si O Si Si O O O O O O Si O O Hf O O Hf Hf Hf Hf O Hf O O Hf O Hf Hf Hf Hf O Hf O O O Hf O O Hf Hf O O O O O O O O O O O Hf Hf O O O O O Hf O Hf Hf O Hf Hf O O O Hf O O O O O O O Hf O O O O O O O O Ce Ce O O O O O O Ce O Ce", "tags": "011100111010010010100100011001100000111000110001110100000111101111111011211212222112122221111221122112222122121211212221211211122221121111121211111111111111", "positions_angstrom": [[3.092, 1.121, 7.634], [10.254, 0.66, 15.103], [5.42, 6.133, 9.618], [6.288, 7.272, 10.391], [2.183, 6.984, 5.843], [3.866, 6.94, 7.884], [1.735, 2.244, 9.603], [0.422, 6.522, 10.618], [0.435, 9.466, 11.81], [9.058, 6.115, 8.552], [1.91, 9.664, 11.042], [5.565, 9.463, 7.476], [1.804, 0.98, 8.6], [2.09, 6.299, 12.615], [3.583, 2.873, 5.82], [0.832, 9.074, 6.482], [6.968, 4.986, 14.974], [8.568, 6.41, 7.042], [1.759, 10.167, 9.525], [7.041, 9.083, 8.038], [3.903, 4.361, 8.117], [0.41, 4.401, 9.086], [1.005, 6.893, 8.155], [4.42, 4.039, 6.603], [9.868, 6.897, 6.153], [7.507, 6.436, 11.087], [5.797, 8.465, 12.985], [9.535, 0.22, 5.474], [8.294, 2.97, 8.103], [8.543, 4.568, 12.745], [2.737, 0.155, 11.984], [8.001, 0.454, 6.006], [0.483, 0.132, 6.208], [3.167, 1.306, 6.029], [6.786, 10.088, 5.268], [8.024, 4.979, 6.419], [5.776, 5.503, 13.98], [7.454, 3.88, 10.42], [2.027, 6.699, 11.087], [7.524, 7.674, 7.284], [7.779, 2.079, 5.828], [0.487, 0.898, 7.655], [6.941, 8.578, 9.584], [9.691, 2.351, 10.229], [7.997, 10.326, 7.536], [5.934, 3.531, 6.81], [3.774, 6.914, 6.239], [8.168, 2.618, 9.686], [0.592, 3.219, 10.199], [9.786, 10.1, 13.959], [7.532, 3.424, 6.752], [5.99, 4.82, 12.515], [3.947, 5.738, 8.99], [5.308, 9.598, 5.879], [4.627, 8.132, 5.528], [0.841, 7.464, 6.631], [4.285, 0.281, 5.462], [7.45, 1.242, 10.153], [5.335, 7.942, 11.513], [9.884, 4.597, 15.071], [0.294, 8.881, 13.378], [4.343, 5.45, 5.775], [0.074, 5.972, 9.112], [7.39, 4.907, 11.66], [1.626, 9.072, 14.297], [4.449, 4.93, 14.69], [0.826, 3.799, 11.665], [2.852, 5.687, 10.134], [8.08, 10.106, 16.78], [1.712, 0.873, 5.397], [3.343, 3.756, 14.857], [1.198, 1.381, 14.89], [3.985, 3.313, 20.398], [6.717, 8.552, 17.219], [6.559, 2.242, 15.091], [9.186, 8.56, 22.352], [9.412, 10.279, 18.304], [10.483, 3.308, 21.98], [2.571, 8.561, 20.879], [5.235, 3.309, 21.982], [6.706, 10.309, 20.59], [6.953, 1.364, 16.773], [2.922, 10.459, 16.611], [9.235, 6.808, 20.394], [4.263, 10.342, 18.193], [9.185, 1.562, 22.352], [10.482, 6.808, 21.98], [10.484, 10.308, 21.981], [7.82, 1.559, 20.876], [1.017, 5.115, 16.45], [2.879, 8.544, 18.566], [4.086, 3.344, 18.333], [3.212, 3.183, 16.45], [9.235, 10.308, 20.395], [3.937, 8.562, 22.356], [6.946, 5.297, 17.027], [8.417, 1.917, 12.978], [3.936, 5.066, 22.356], [2.57, 5.062, 20.88], [4.069, 6.722, 18.222], [5.334, 8.617, 18.644], [1.127, 5.059, 22.402], [3.936, 1.562, 22.355], [9.186, 5.06, 22.353], [1.458, 6.811, 20.591], [5.532, 6.896, 16.796], [9.236, 3.309, 20.394], [6.379, 8.558, 22.4], [9.126, 1.697, 15.532], [6.708, 3.308, 20.591], [0.543, 3.226, 16.969], [5.234, 10.308, 21.981], [1.555, 1.543, 17.094], [8.061, 8.576, 18.806], [6.378, 1.559, 22.403], [1.925, 4.516, 14.699], [1.457, 3.309, 20.593], [1.457, 10.311, 20.592], [7.821, 5.059, 20.877], [8.1, 1.536, 18.659], [2.57, 1.56, 20.881], [9.48, 6.889, 18.276], [2.67, 6.54, 16.733], [7.82, 8.56, 20.877], [8.221, 3.301, 14.55], [10.613, 8.604, 18.398], [5.353, 4.839, 18.157], [3.985, 10.31, 20.397], [5.234, 6.808, 21.98], [6.706, 6.808, 20.59], [3.986, 6.812, 20.396], [8.062, 5.139, 18.765], [5.359, 1.749, 18.073], [1.128, 8.559, 22.404], [2.846, 1.577, 18.707], [10.628, 1.434, 18.547], [9.454, 3.283, 18.293], [10.117, 7.457, 13.415], [2.881, 5.005, 18.782], [1.128, 1.558, 22.404], [8.061, 6.958, 16.84], [6.378, 5.058, 22.402], [5.604, 10.202, 16.645], [10.511, 5.143, 18.306], [0.181, 10.4, 16.53], [1.602, 8.463, 16.664], [0.231, 5.315, 13.138], [4.731, 9.42, 13.72], [2.544, 8.196, 10.86], [3.64, 2.483, 13.937], [10.628, 6.921, 16.436], [5.923, 7.112, 13.899], [7.17, 9.311, 12.762], [8.391, 0.307, 11.862], [7.966, 3.462, 16.865], [3.251, 0.387, 14.032]]}, "run_times": ["melt and quench of 2 cells with the learned potential PET-MAD, 64 runs (156 atoms): 2,606 to 5,207 s each on 4 vCPUs (AMD EPYC, Intel Xeon).", "r²SCAN relaxation, 128 runs (156 atoms): 310 to 4,120 s each on 16 vCPUs (AMD EPYC, Intel Xeon).", "HSE06 single point, 4 runs (156 atoms): 414 to 1,351 s each on 16 vCPUs (AMD EPYC)."]}